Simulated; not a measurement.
{"formula": "ZrSeS", "space_group": "P3m1", "property": "Seebeck coefficient against doping and temperature", "of": {"carriers": "electrons"}, "method": {"name": "Boltzmann equation at a constant relaxation time, on HSE06's bands with spin–orbit coupling, as our own script fitted them to its levels and r²SCAN's", "program": "The DFT code and BoltzTraP2 26.3.1", "known_error": "In our tests on 16 doped crystals with gaps under 1 eV in r²SCAN, it missed 66 measured coefficients by 20 μV/K in the median, and nine in ten by under 70."}, "notes": ["Each mass is that of one parabolic band with as many electrons and the same conductivity or Seebeck coefficient. Those are of the electrons alone, and count the undoped crystal's own among them.", "The values without an axis are for grains of all orientations side by side.", "While one sign of carrier conducts, the coefficient depends on how the relaxation time changes with energy, and not on its length. The second set of values has scattering in proportion to the density of states, which in doped crystals missed measurements by more, nearly always falling short, and sometimes had the wrong sign.", "Doping only moves the Fermi level in the static crystal's bands, which is crude at 10²¹ per cm³. Phonon drag and polarons are left out, and whether the crystal can be so doped or so heated isn't calculated."], "caution": "Some of these results are doubtful; see the notes after them.", "structure": {"cell": {"a": 3.731, "c": 6.029}, "sites": [["Zr", "1a", 0, 0, 0], ["Se", "1b", "1/3", "2/3", 0.2686], ["S", "1c", "2/3", "1/3", 0.7697]], "relaxed_in": "r²SCAN+rVV10", "starting_structure": "a calculated one from the Materials Project"}, "values": {"net_doping_per_cm3": [1e+18, 1e+19, 1e+20, 1e+21], "seebeck_coefficient_microvolt_per_K": {"300 K": [-590, -393, -206, -79], "600 K": [-696, -498, -304, -134], "900 K": [-726, -554, -358, -173]}, "seebeck_coefficient_with_scattering_by_density_of_states_microvolt_per_K": {"300 K": [-533, -336, -151, -41], "600 K": [-630, -432, -240, -92], "900 K": [-612, -494, -300, -133]}, "seebeck_coefficient_by_axis_microvolt_per_K": {"a": {"300 K": [-593, -396, -209, -82], "600 K": [-701, -503, -308, -138], "900 K": [-734, -558, -361, -175]}, "c": {"300 K": [-566, -369, -179, -35], "600 K": [-645, -447, -252, -77], "900 K": [-605, -492, -296, -112]}}, "conductivity_over_relaxation_time_1e18_per_ohm_m_s": {"300 K": [0.043, 0.43, 4.3, 39], "600 K": [0.041, 0.41, 4.0, 38], "900 K": [0.04, 0.39, 3.9, 37]}, "conductivity_over_relaxation_time_by_axis_1e18_per_ohm_m_s": {"a": {"300 K": [0.058, 0.58, 5.8, 56], "600 K": [0.056, 0.56, 5.6, 55], "900 K": [0.056, 0.55, 5.4, 53]}, "c": {"300 K": [0.014, 0.14, 1.3, 6.9], "600 K": [0.0095, 0.095, 0.9, 5.8], "900 K": [0.0074, 0.069, 0.66, 4.8]}}, "undoped_seebeck_coefficient_microvolt_per_K": {"600 K": 56, "900 K": 2}, "undoped_seebeck_coefficient_with_scattering_by_density_of_states_microvolt_per_K": {"600 K": 696, "900 K": 425}, "undoped_seebeck_coefficient_by_axis_microvolt_per_K": {"a": {"600 K": -26, "900 K": -82}, "c": {"600 K": 576, "900 K": 515}}, "undoped_conductivity_over_relaxation_time_1e18_per_ohm_m_s": {"600 K": 0.0001, "900 K": 0.0094}, "undoped_conductivity_over_relaxation_time_by_axis_1e18_per_ohm_m_s": {"a": {"600 K": 0.00013, "900 K": 0.012}, "c": {"600 K": 4.2e-05, "900 K": 0.004}}, "undoped_carriers_of_each_sign_per_cm3": {"600 K": 1100000000000000.0, "900 K": 1.1e+17}, "fermi_level_above_the_conduction_band_bottom_eV": {"300 K": [-0.11, -0.05, 0.02, 0.15], "600 K": [-0.28, -0.16, -0.04, 0.13], "900 K": [-0.48, -0.3, -0.11, 0.1]}, "conductivity_mass_in_electron_masses": {"300 K": [0.65, 0.65, 0.66, 0.71], "600 K": [0.69, 0.69, 0.7, 0.73], "900 K": [0.73, 0.73, 0.73, 0.76]}, "seebeck_mass_in_electron_masses": {"300 K": [2.1, 2.1, 2.2, 2.7], "600 K": [2.4, 2.4, 2.4, 2.6], "900 K": [2.5, 2.5, 2.5, 2.5]}, "highest_power_factor_over_relaxation_time_1e10_W_per_m_K2_s": {"300 K": 25, "600 K": 69, "900 K": 110}, "doping_at_that_power_factor_per_cm3": {"300 K": 1e+21, "600 K": 1e+21, "900 K": 1e+21}, "seebeck_coefficient_at_that_power_factor_microvolt_per_K": {"300 K": -79, "600 K": -134, "900 K": -173}, "with_a_coefficient_of_at_least_100_microvolt_per_K": {"highest_power_factor_over_relaxation_time_1e10_W_per_m_K2_s": {"300 K": 24}, "doping_at_that_power_factor_per_cm3": {"300 K": 6e+20}, "seebeck_coefficient_at_that_power_factor_microvolt_per_K": {"300 K": -100}}, "gap_of_these_bands_eV": 1.19}, "ground_state": {"method": "r²SCAN+rVV10", "program": "dft", "energy_above_hull_meV_per_atom": 0, "magnetic_order": "none"}, "notes_on_the_results": {"notes": ["The bands are r²SCAN's, corrected by a fit to HSE06's own levels at 72 k-points. Near the edges the fit misses a point that is left out of it by about 2 meV, on average.", "The bands have a gap of 1.19 eV, against a gap of 0.82 eV in r²SCAN with spin–orbit coupling.", "Within 0.3 eV of their bottom, the conduction bands have minima at L (3 valleys). Valleys with a barrier of under 15 meV between them count as one. Where two bands cross, the interpolation can make the crossing look like a valley.", "The sums count the calculated bands' states within 1.2 eV of the band edges, with BoltzTraP2's limit on the Fermi function's argument (fd._FD_XMAX) set to 60. For the second set, our script finds the mean squared velocity at each energy in bins of 0.005 meV, on up to eight randomly shifted k-meshes.", "BoltzTraP2 interpolated the bands from 443 k-points that symmetry leaves distinct, and misses further points near the edges by about 1 meV. As a check, the sums were repeated with those further points in the interpolation, with other random shifts. That changes the given tables of Seebeck coefficients and conductivities by 4% or less, with a coefficient's size taken as at least 86 μV/K and at most 500.", "The undoped crystal's own electrons and holes change the coefficient by 10 μV/K or more up to 10¹⁸ per cm³ at 900 K, and the second set's often at heavier doping and lower temperature too. Those values hang on the gap, and on giving electrons and holes the same relaxation time.", "The undoped values hang on the gap, and the coefficient above all on the assumption that electrons and holes have the same relaxation time. At 600 K they hold only for a perfect crystal, since a real one's defects can outnumber so few carriers. At 300 K so few carriers cross the gap that they aren't given.", "The highest power factor is sought among the dopings of 10¹⁷ to 10²¹ per cm³ that give the coefficient the carriers' own sign, and leave the Fermi level within 0.5 eV of the gap. At 300, 600 and 900 K it is still rising at one of those limits. At 300 K its coefficient is under 100 μV/K in size, so the carriers' own conduction of heat would leave a poor thermoelectric.", "The remaining notes are on the crystal's structure and ground state.", "At its size, the gap in r²SCAN+rVV10 is typically 20 to 40% too narrow, by our tests, and can be under half the real one."]}, "run_times": {"this_property": ["r²SCAN single point, 2 runs (3 atoms): 6 s (144 k-points) and 7 s (600 k-points) on 4 vCPUs (AMD EPYC).", "r²SCAN single point with band energies, 3 runs (3 atoms, 375 k-points): from 5 s (bands at 26 k-points) to 8 s (bands at 207 k-points) on 4 vCPUs (AMD EPYC), summing to 18 s.", "r²SCAN+SOC single point with band energies, 3 runs (3 atoms, 288 k-points): from 10 s (bands at 38 k-points) to 18 s (bands at 72 k-points) on 4 vCPUs (Intel Xeon), summing to 42 s.", "r²SCAN+SOC single point with band energies, 2 runs (3 atoms, 288 k-points): 11 s (bands at 192 k-points) and 11 s (bands at 194 k-points) on 16 vCPUs (AMD EPYC).", "Gaussian-process model of a hybrid's correction to the bands, 3 runs: 1 to 2 s each on 4 vCPUs (AMD EPYC), summing to 4 s.", "HSE06+SOC single point with band energies, 2 runs (3 atoms, 144 k-points, light settings): 52 s (bands at 20 k-points) and 72 s (bands at 28 k-points) on 16 vCPUs.", "BoltzTraP2, band interpolation and Boltzmann transport, 2 runs (3 atoms, 10 bands): 23 s (443 irreducible k-points) and 26 s (483 irreducible k-points) on 4 vCPUs (AMD EPYC).", "BoltzTraP2, band interpolation and search for valleys (3 atoms, 10 bands, 443 irreducible k-points): 5 s on 4 vCPUs (AMD EPYC).", "Together these used 48 vCPU-minutes."]}}